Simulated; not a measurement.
{"formula": "Y5CSe4", "space_group": "I4/mmm", "property": "electric field gradients and quadrupole couplings", "method": {"name": "r²SCAN", "program": "dft", "known_error": "In our tests on 74 crystals, 83 quadrupole couplings of various elements lay typically 10% from the measured ones, and within 25% four times in five, though small ones can be far off."}, "notes": ["The gradients are for atoms at rest. Vzz is the tensor's principal value of largest size. A site's number counts its element's sites in the structure's order."], "caution": "Some of these results are doubtful; see the notes after them.", "values": {"sites": {"Y1": {"Vzz_1e21_V_per_m2": 5.04, "asymmetry": 0.0}, "Y2": {"Vzz_1e21_V_per_m2": 3.4, "asymmetry": 0.0}, "Y3": {"Vzz_1e21_V_per_m2": -4.58, "asymmetry": 0.0}, "C": {"Vzz_1e21_V_per_m2": -2.46, "asymmetry": 0.0, "Vzz_axis": "along c (towards a neighbouring Y)"}, "Se1": {"Vzz_1e21_V_per_m2": 0.86, "asymmetry": 0.0}, "Se2": {"Vzz_1e21_V_per_m2": 3.75, "asymmetry": 0.0}}}, "structure": {"cell": {"a": 3.979, "c": 28.646}, "sites": [["Y", "2a", 0, 0, 0], ["Y", "4e", 0, 0, 0.2056], ["Y", "4e", 0, 0, 0.4178], ["C", "2b", 0, 0, 0.5], ["Se", "4e", 0, 0, 0.1004], ["Se", "4e", 0, 0, 0.3071]], "relaxed_in": "r²SCAN", "starting_structure": "a calculated one from the Alexandria database"}, "ground_state": {"method": "r²SCAN", "program": "dft", "energy_above_hull_meV_per_atom": 83, "magnetic_order": "none"}, "notes_on_the_results": {"notes": ["By Löwdin's projections, C's p orbital along the axis of Vzz holds 1.24 electrons, and the two across it 1.11 each on average. These counts move charge from anions to cations, so they compare only between sites with like neighbours, and to about 0.03 electron. In our tests an imbalance of under 0.2 electron followed the gradient poorly.", "At Y1, Y2, Y3, Se1 and Se2, a coarser mesh of k-points may change the gradient by up to a quarter, or by 0.04 × 10²¹ V/m² where it is small.", "The remaining notes are on the crystal's structure and ground state.", "Another structure of this formula, one from OQMD in space group I4/m, lies 54 meV per atom below the crystal."]}, "run_times": {"this_property": ["r²SCAN single point with electric field gradients, 2 runs (10 atoms): 9 s (1,024 k-points) and 23 s (2,048 k-points) on 16 vCPUs (Intel Xeon).", "r²SCAN single point (10 atoms, 400 k-points): 30 s on 4 vCPUs (Intel Xeon).", "Together these used 11 vCPU-minutes."]}}